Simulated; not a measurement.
{"series": "The ions of MoOₙS, in the gas", "what_changes": "the number of O ligands, n", "about": "These values are gathered from the members' own records, and the series may have further members that aren't given here. A pair of members is compared in the methods that have both. The methods disagree on it if two put it in opposite orders, each by more than any stated margin, and it's otherwise too close to tell if one is within that margin. Signs are counted likewise. A percentage is null where the mean size is within the margin. Agreement between methods doesn't show that they're right.", "quantities": [{"quantity": "the vertical ionisation energy, in eV", "methods_and_checks": ["Single points in PySCF, in a triple-zeta basis with diffuse functions (quadruple zeta for CCSD(T)), on ωB97X-D3(BJ) structures, with a shared spin–orbit shift and, unless the value is vertical, zero-point energy. A member may never have been made. The check that follows covers only the members that are marked as within it. On 24 measured vertical ionisation energies of transition metals' compounds (d⁰ and d¹⁰ halides and oxides, metallocenes and two carbonyls), ωB97M-V is off by a mean of 0.22 eV (2.3%), which passes the limit of 5% that was set beforehand, as do its trends."], "members": [{"member": "MoS", "note": "In ωB97M-V, MoS⁺ at the neutral's structure is a mixture of spins (⟨S²⟩ is 4.12, against 3.75 for a pure quartet), and no energy is corrected for that.", "ωB97M-V": 7.39, "PBE0-D3(BJ)": 7.46, "r²SCAN-D4": 7.47, "B2GP-PLYP-D3(BJ)": 7.42, "CCSD(T)": 7.31}, {"member": "MoOS", "note": "In the reference determinant of CCSD(T), MoOS⁺ at the neutral's structure is a mixture of spins (⟨S²⟩ is 1.18, against 0.75 for a pure doublet), which makes CCSD(T) and B2GP-PLYP-D3(BJ) less sure.", "ωB97M-V": 8.5, "PBE0-D3(BJ)": 8.54, "r²SCAN-D4": 8.47, "B2GP-PLYP-D3(BJ)": 8.8, "CCSD(T)": 8.35}, {"member": "MoO2S", "note": "In the reference determinant of B2GP-PLYP-D3(BJ), MoO2S⁺ at the neutral's structure is a mixture of spins (⟨S²⟩ is 1.04, against 0.75 for a pure doublet), which makes B2GP-PLYP-D3(BJ) less sure.", "ωB97M-V": 9.82, "PBE0-D3(BJ)": 9.8, "r²SCAN-D4": 9.75, "B2GP-PLYP-D3(BJ)": 10.17, "CCSD(T)": 9.82}], "agreement": {"margin": 0.05, "all methods": {"on_each_member's_sign": {"agree": 3, "disagree": 0}, "on_each_pair's_order": {"agree": 3, "disagree": 0}}, "PBE0-D3(BJ) against ωB97M-V": {"on_each_member's_sign": {"agree": 3, "disagree": 0}, "on_each_pair's_order": {"agree": 3, "disagree": 0}, "mean_difference": 0.03, "mean_absolute_difference_as_percent_of_the_mean_size": 0.5, "mean_absolute_difference_in_changes_between_members_as_percent_of_their_mean_size": 3.7}, "r²SCAN-D4 against ωB97M-V": {"on_each_member's_sign": {"agree": 3, "disagree": 0}, "on_each_pair's_order": {"agree": 3, "disagree": 0}, "mean_difference": -0.00667, "mean_absolute_difference_as_percent_of_the_mean_size": 0.7, "mean_absolute_difference_in_changes_between_members_as_percent_of_their_mean_size": 6.2}, "B2GP-PLYP-D3(BJ) against ωB97M-V": {"on_each_member's_sign": {"agree": 3, "disagree": 0}, "on_each_pair's_order": {"agree": 3, "disagree": 0}, "mean_difference": 0.227, "mean_absolute_difference_as_percent_of_the_mean_size": 2.6, "mean_absolute_difference_in_changes_between_members_as_percent_of_their_mean_size": 13.2}, "CCSD(T) against ωB97M-V": {"on_each_member's_sign": {"agree": 3, "disagree": 0}, "on_each_pair's_order": {"agree": 3, "disagree": 0}, "mean_difference": -0.0767, "mean_absolute_difference_as_percent_of_the_mean_size": 0.9, "mean_absolute_difference_in_changes_between_members_as_percent_of_their_mean_size": 6.2}}}, {"quantity": "the adiabatic ionisation energy, in eV", "methods_and_checks": ["Single points in PySCF, in a triple-zeta basis with diffuse functions (quadruple zeta for CCSD(T)), on ωB97X-D3(BJ) structures, with a shared spin–orbit shift and, unless the value is vertical, zero-point energy. A member may never have been made. Each ion has the lowest form that any start reached. Other isomers weren't searched for, and may lie lower. The check that follows covers only the members that are marked as within it. On 23 measured adiabatic ionisation energies of transition metals' compounds (small oxides, carbonyls, Cp compounds and three monofluorides), ωB97M-V is off by a mean of 0.22 eV (2.9%), which passes the limit of 5% that was set beforehand, as do its trends."], "members": [{"member": "MoS", "note": "In the reference determinant of CCSD(T), MoS⁺ is a mixture of spins (⟨S²⟩ is 4.11, against 3.75 for a pure quartet), which makes CCSD(T) and B2GP-PLYP-D3(BJ) less sure.", "ωB97M-V": 7.34, "PBE0-D3(BJ)": 7.44, "r²SCAN-D4": 7.46, "B2GP-PLYP-D3(BJ)": 7.32, "CCSD(T)": 7.26}, {"member": "MoOS", "note": "In the reference determinant of CCSD(T), MoOS⁺ is a mixture of spins (⟨S²⟩ is 0.98, against 0.75 for a pure doublet), which makes CCSD(T) less sure.", "ωB97M-V": 8.34, "PBE0-D3(BJ)": 8.38, "r²SCAN-D4": 8.34, "B2GP-PLYP-D3(BJ)": 8.07, "CCSD(T)": 8.2}, {"member": "MoO2S", "ωB97M-V": 9.51, "PBE0-D3(BJ)": 9.49, "r²SCAN-D4": 9.48, "B2GP-PLYP-D3(BJ)": 9.54, "CCSD(T)": 9.55}], "agreement": {"margin": 0.05, "all methods": {"on_each_member's_sign": {"agree": 3, "disagree": 0}, "on_each_pair's_order": {"agree": 3, "disagree": 0}}, "PBE0-D3(BJ) against ωB97M-V": {"on_each_member's_sign": {"agree": 3, "disagree": 0}, "on_each_pair's_order": {"agree": 3, "disagree": 0}, "mean_difference": 0.04, "mean_absolute_difference_as_percent_of_the_mean_size": 0.6, "mean_absolute_difference_in_changes_between_members_as_percent_of_their_mean_size": 5.5}, "r²SCAN-D4 against ωB97M-V": {"on_each_member's_sign": {"agree": 3, "disagree": 0}, "on_each_pair's_order": {"agree": 3, "disagree": 0}, "mean_difference": 0.03, "mean_absolute_difference_as_percent_of_the_mean_size": 0.6, "mean_absolute_difference_in_changes_between_members_as_percent_of_their_mean_size": 6.9}, "B2GP-PLYP-D3(BJ) against ωB97M-V": {"on_each_member's_sign": {"agree": 3, "disagree": 0}, "on_each_pair's_order": {"agree": 3, "disagree": 0}, "mean_difference": -0.0867, "mean_absolute_difference_as_percent_of_the_mean_size": 1.3, "mean_absolute_difference_in_changes_between_members_as_percent_of_their_mean_size": 13.8}, "CCSD(T) against ωB97M-V": {"on_each_member's_sign": {"agree": 3, "disagree": 0}, "on_each_pair's_order": {"agree": 3, "disagree": 0}, "mean_difference": -0.06, "mean_absolute_difference_as_percent_of_the_mean_size": 1.0, "mean_absolute_difference_in_changes_between_members_as_percent_of_their_mean_size": 8.3}}}, {"quantity": "the adiabatic electron affinity, in eV", "methods_and_checks": ["Single points in PySCF, in a triple-zeta basis with diffuse functions (quadruple zeta for CCSD(T)), on ωB97X-D3(BJ) structures, with a shared spin–orbit shift and, unless the value is vertical, zero-point energy. A member may never have been made. Each ion has the lowest form that any start reached. Other isomers weren't searched for, and may lie lower. The check that follows covers only the members that are marked as within it. On 36 measured adiabatic electron affinities of transition metals' compounds (mostly oxides and carbonyls, with only two halides), ωB97M-V is off by a mean of 0.20 eV (9.8%), which passes the limit of 12% that was set beforehand, as do its trends."], "members": [{"member": "MoS", "ωB97M-V": 1.55, "PBE0-D3(BJ)": 1.54, "r²SCAN-D4": 1.59, "B2GP-PLYP-D3(BJ)": 1.53, "CCSD(T)": 1.52}, {"member": "MoOS", "ωB97M-V": 2.42, "PBE0-D3(BJ)": 2.37, "r²SCAN-D4": 2.3, "B2GP-PLYP-D3(BJ)": 2.17, "CCSD(T)": 2.36}, {"member": "MoO2S", "ωB97M-V": 3.54, "PBE0-D3(BJ)": 3.41, "r²SCAN-D4": 3.29, "B2GP-PLYP-D3(BJ)": 3.12, "CCSD(T)": 3.38}], "agreement": {"margin": 0.05, "all methods": {"on_each_member's_sign": {"agree": 3, "disagree": 0}, "on_each_pair's_order": {"agree": 3, "disagree": 0}}, "PBE0-D3(BJ) against ωB97M-V": {"on_each_member's_sign": {"agree": 3, "disagree": 0}, "on_each_pair's_order": {"agree": 3, "disagree": 0}, "mean_difference": -0.0633, "mean_absolute_difference_as_percent_of_the_mean_size": 2.5, "mean_absolute_difference_in_changes_between_members_as_percent_of_their_mean_size": 6.0}, "r²SCAN-D4 against ωB97M-V": {"on_each_member's_sign": {"agree": 3, "disagree": 0}, "on_each_pair's_order": {"agree": 3, "disagree": 0}, "mean_difference": -0.11, "mean_absolute_difference_as_percent_of_the_mean_size": 5.5, "mean_absolute_difference_in_changes_between_members_as_percent_of_their_mean_size": 14.6}, "B2GP-PLYP-D3(BJ) against ωB97M-V": {"on_each_member's_sign": {"agree": 3, "disagree": 0}, "on_each_pair's_order": {"agree": 3, "disagree": 0}, "mean_difference": -0.23, "mean_absolute_difference_as_percent_of_the_mean_size": 9.2, "mean_absolute_difference_in_changes_between_members_as_percent_of_their_mean_size": 20.1}, "CCSD(T) against ωB97M-V": {"on_each_member's_sign": {"agree": 3, "disagree": 0}, "on_each_pair's_order": {"agree": 3, "disagree": 0}, "mean_difference": -0.0833, "mean_absolute_difference_as_percent_of_the_mean_size": 3.3, "mean_absolute_difference_in_changes_between_members_as_percent_of_their_mean_size": 6.5}}}, {"quantity": "the peak of the total cross section for ionisation by electrons, in Å²", "methods_and_checks": ["The binary-encounter-Bethe (BEB) model, on PySCF's Hartree–Fock orbitals with its threshold moved to DFT's ionisation energy, or on G₀W₀'s levels from ωB97X-D3(BJ). Both have core potentials beyond Ne. On 1 measured peak cross section of a transition metal's compound, BEB on Hartree–Fock's levels is off by 0.30 Å² (2.0%), but that is too few to judge."], "members": [{"member": "MoS", "BEB on Hartree–Fock's levels": 9.75, "BEB on G₀W₀'s levels": 11.3}, {"member": "MoOS", "note": "Hartree–Fock's electronic state is only partly like DFT's, so the sum on its levels is rougher than usual.", "BEB on Hartree–Fock's levels": 9.36, "BEB on G₀W₀'s levels": 11.3}, {"member": "MoO2S", "BEB on Hartree–Fock's levels": 10.0, "BEB on G₀W₀'s levels": 11.6}], "agreement": {"BEB on G₀W₀'s levels against BEB on Hartree–Fock's levels": {"on_each_member's_sign": {"agree": 3, "disagree": 0}, "on_each_pair's_order": {"agree": 2, "disagree": 0, "too_close_to_tell": 1}, "mean_difference": 1.7, "mean_absolute_difference_as_percent_of_the_mean_size": 17.5, "mean_absolute_difference_in_changes_between_members_as_percent_of_their_mean_size": 60.9}}}, {"quantity": "the mean static electronic polarisability, in Å³", "methods_and_checks": ["ωB97M-V without its VV10 term, in PySCF, with all electrons in x2c-TZVPPall and diffuse functions. The polarisability is the electronic part alone, from the dipole in small static fields. The check that follows covers only the members that are marked as within it. On 16 measured polarisabilities (of hydrides, halides, three metallocenes and OsO4), ωB97M-V is off by a mean of 0.31 Å³ (3.6%), which passes the limit of 6% that was set beforehand, as do its trends."], "members": [{"member": "MoS", "ωB97M-V": 12.5}, {"member": "MoOS", "ωB97M-V": 10.6}, {"member": "MoO2S", "ωB97M-V": 9.69}]}]}